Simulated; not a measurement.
{"film": "amorphous In–Ga–Zn oxide (In:Ga:Zn = 2:1:2)", "defect": "an oxygen vacancy", "method": "Plane-wave PAW DFT in VASP 6.6.1, with the potentials In_d, Ga_d_GW, Zn, O and H, at 450 eV, in a periodic amorphous cell of about 72 metal atoms, made self-consistent at the one k-point (¼, ¼, ¼). Each run begins with a rough one in PBEsol, which in a charged cell gives a BRMIX warning, as it starts from neutral atoms. Every run is a single point at a structure that r²SCAN relaxed in our DFT code, in a cell that a learned potential had quenched. A defect's structure is a minimum from a search about one site. It needn't be the lowest there, nor its charge the stable one. The cell has one defect for about 100 O, and a uniform background cancels any charge. Its O are matched to the perfect film's by the least movement, which also names any vacant site, and a distance from the defect is from the nearest of that site and its H. r²SCAN and LAK are meta-GGAs, and HSE06 is a screened hybrid. A shift is a core electron's binding energy, as XPS sees it, less its element's mean in the perfect cell. An initial-state shift has no hole, and is that of the depth of r²SCAN's 1s level, for the metals too. A shift with the hole comes from the cost in total energy of taking an electron from one atom's O 1s, In 3d, Ga 2p or Zn 2p shell and out of the cell, while the valence electrons relax, without spin, and the atoms and the other core electrons are held. That cost less the 1s level's depth is set against its mean over eight O, or two atoms of that metal, drawn at random from the perfect cell, and the difference is added to the initial-state shift. A defect's cell is aligned with the perfect one on the levels of the half of the atoms that lie furthest from the defect. The atoms described are any hydroxyl's O, the nearest metal to any H on metal and, where electrons are trapped, the nearby metal or pair of metals whose spheres gain most s electrons in r²SCAN. Beside an H, those must also match the metals that hold the electrons in our DFT code. If that leaves no O or no metal, the most changed one is added, which is that within 4 Å whose 1s level the defect moves most, up or down. In, Ga and Zn count as bonded to O within 2.65, 2.35 and 2.5 Å, and to H within 2.45, 2.2 and 2.25, and H to O within 1.3.", "film's_making": "The film is modelled by 7 cubic, periodic and stoichiometric cells of 161 atoms, with no surface and no hydrogen of their own. A learned potential cooled each from a melt, at 10 K/ps from 1,900 to 700 K, at no pressure. 1 more of this film's cells was dropped for beginning to crystallise. r²SCAN relaxed the cells to zero pressure, though a cube keeps a shear stress of about 1 GPa, and aged them: it put a vacancy (neutral, and +2) or a proton at each O, or a hydride beside each metal atom, relaxed, undid that and relaxed again, and kept any form that was over 0.04 eV lower with no O–O or metal–metal bond. A wider search can still find lower ones. A sputtered or ALD film isn't made so, and its structure may differ.", "known_errors": "An initial-state shift can have the wrong sign beside a defect: in our first 450 or so defects, r²SCAN's hole added 0.4 to 1.0 eV at a hydroxyl, and took 0.3 to 1.0 eV from a metal with trapped electrons, 0.2 ± 0.1 from a hydride's metal and 0.1 ± 0.2 from an O beside a vacancy. Beside a charged defect that was alone, with no free carriers, the shifts would be roughly 0.2 eV higher for each positive charge and lower for each negative one, which can be 100% of them, and that isn't added. The few drawn atoms leave the zero of the shifts with a hole unsure by about 0.04 eV, or 8% of a shift of 0.5 eV. In five defects' cells, a cutoff of 600 eV or four k-points moved r²SCAN's shifts by at most 0.01 eV, or 2% of their mean size. Between gases, such shifts were within about 5% of those of PySCF with all electrons, though each metal had only two or three gases. No larger cell was tried, and no second code has repeated a film.", "lab_check": "Against hydroxyls' measured O 1s shifts in eight crystalline hydroxides and oxyhydroxides, r²SCAN's were 14% (0.16 eV) off on average, mostly too small, which passes our bar of 25%. LAK's and HSE06's were 12% off. In amorphous InGaZnO₄, ZnGa₂O₄ and ZnAl₂O₄, seven separations of O 1s from a metal's line, less the same in that metal's own oxide, were 92% (0.23 eV) off in r²SCAN, which misses that bar, though the sources themselves scatter by 0.1 to 0.3 eV. The shifts of metal–metal bonds in GaSe and InSe had the right sign and were 33% too small, but are too few for a test. No shift at a vacancy or a hydride was checked.", "series": "XPS shifts: oxygen vacancies in amorphous In–Ga–Zn oxide (In:Ga:Zn = 2:1:2)", "cell": {"name": "cell 1, site 93", "atoms_with_no_defect": "In28 Ga14 Zn28 O91", "side_Å": 12.74, "film's_density_g/cm³": 6.03}, "charge": "+2", "metals_about_the_vacant_site_in_the_perfect_film": "InGaZn", "atoms_within_4_Å_of_the_defect_or_described_below,_by_their_numbers_in_this_cell,_xyz_in_Å": "the vacant site: 0.00 0.00 0.00; Zn 44: -2.08 -0.26 -0.85; O 140: -1.35 1.36 -1.62; O 157: -2.19 -1.29 0.82; Ga 40: 1.64 -2.13 -0.22; O 98: 2.67 -0.81 0.48; O 96: 0.56 2.87 0.58; O 74: 1.48 -1.62 -2.02; O 138: 0.69 -0.06 2.91; In 22: -0.86 1.20 2.62; In 6: 0.42 2.69 -1.55; O 112: 0.28 -3.15 0.43; O 72: -1.67 -1.71 -2.21; O 130: -2.38 1.90 1.37; Ga 39: -0.06 -1.46 -3.06; Zn 66: -2.10 2.75 -0.34; O 139: 1.98 1.77 -2.50; In 11: -1.80 -3.20 0.03; In 3: 2.77 -0.12 2.50; Zn 50: 2.58 0.02 -2.85", "about_this_form": ["The perfect film here is a lower form of the cell, to which the search for this defect led, though the drawn atoms are the first form's."], "atoms": [{"line": "O 1s of atom 96", "is": "the most changed O within 4 Å", "neighbours_(and_how_many_O_each_metal_has)": "Zn at 1.90 Å (4 O), Zn at 2.05 Å (4 O), In at 2.14 Å (6 O)", "from_the_defect_Å": 2.98, "in_the_perfect_film": "Zn at 1.93 Å (4 O), In at 2.07 Å (4 O), Zn at 2.14 Å (5 O), In at 2.55 Å (5 O)", "moved_from_there_Å": 0.26, "initial-state_shift_in_r²SCAN_eV": -0.43, "of_which_the_change_from_the_perfect_film_eV": -0.47, "shift_with_the_hole_eV": {"r²SCAN": -0.72, "LAK": -0.71, "HSE06": -0.76}}, {"line": "Zn 2p of atom 44", "is": "the most changed metal within 4 Å", "neighbours": "O at 1.93, 1.96, 2.03 and 2.06 Å; nearest metal Zn at 2.97 Å", "from_the_defect_Å": 2.26, "in_the_perfect_film": "O at 2.00, 2.05, 2.07, 2.07 and 2.17 Å; nearest metal Zn at 2.97 Å", "moved_from_there_Å": 0.19, "initial-state_shift_in_r²SCAN_eV": 0.27, "of_which_the_change_from_the_perfect_film_eV": 0.52, "shift_with_the_hole_eV": {"r²SCAN": 0.13, "LAK": 0.14, "HSE06": 0.13}}], "other_atoms_within_4_Å": {"columns": "the atom (and its neighbours), its distance from the defect in Å, its initial-state shift in r²SCAN, and the change in that from the perfect film, in eV", "rows": ["O 140 (In2Zn2) 2.51 0.01 0.04", "O 157 (In2Zn) 2.67 -0.09 0.35", "Ga 40 (4 O) 2.69 0.31 0.50", "O 98 (InGaZn, was InGaZn2) 2.84 -0.23 -0.07", "O 74 (InGa2Zn) 2.98 0.93 0.22", "O 138 (In2Zn) 3.00 -0.21 0.21", "In 22 (4 O, was 5 O) 3.00 0.10 0.11", "In 6 (6 O, was 4 O) 3.13 -0.48 -0.51", "O 112 (InGaZn) 3.19 -0.18 0.10", "O 72 (GaZn2) 3.26 0.53 0.17", "O 130 (InZn3) 3.34 0.19 0.13", "Ga 39 (4 O) 3.39 0.42 0.05", "Zn 66 (4 O) 3.48 0.08 0.05", "O 139 (In2Zn) 3.65 -0.58 -0.41", "In 11 (5 O) 3.67 -0.09 0.01", "In 3 (5 O) 3.74 -0.58 -0.05", "Zn 50 (5 O) 3.85 -0.06 0.06"]}, "initial-state_shifts_in_r²SCAN_of_the_cell's_90_O": {"mean_change_from_the_perfect_film_of_the_10_within_4_Å_eV": 0.03, "greatest_eV": {"here": 0.94, "at_the_same_sites_in_the_perfect_film": 0.89}, "number_over_+0.8_eV": {"here": 3, "at_the_same_sites_in_the_perfect_film": 1}}, "rough_addition_to_the_shifts_beside_the_defect_if_it_were_alone,_with_no_background_or_free_carriers,_as_a_point_charge_in_the_film's_calculated_static_permittivity_eV": 0.4, "mean_seconds_for_one_hole_on_16_vCPUs,_with_the_last_two_starting_from_r²SCAN's_orbitals": {"the start in PBEsol": 236, "r²SCAN": 353, "LAK": 506, "HSE06": 2551}, "run_times": ["r²SCAN ground state, with core levels and field gradients, in VASP, 2 runs (160 to 161 atoms): 559 to 787 s each on 16 vCPUs (AMD EPYC).", "single points with a core hole in r²SCAN, then LAK, then HSE06, in VASP, 2 runs (160 atoms): 3,604 to 3,693 s each on 16 vCPUs (AMD EPYC, Intel Xeon).", "LAK ground state, with core levels and field gradients, in VASP (160 atoms): 776 s on 16 vCPUs (AMD EPYC).", "HSE06 ground state, with core levels and field gradients, in VASP (160 atoms): 3,074 s on 16 vCPUs (Intel Xeon)."]}